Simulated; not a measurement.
{"film": "amorphous In–Ga–Zn oxide (In:Ga:Zn = 1:3:2)", "defect": "an oxygen vacancy", "method": "Plane-wave PAW DFT in VASP 6.6.1, with the potentials In_d, Ga_d_GW, Zn, O and H, at 450 eV, in a periodic amorphous cell of about 72 metal atoms, made self-consistent at the one k-point (¼, ¼, ¼). Each run begins with a rough one in PBEsol, which in a charged cell gives a BRMIX warning, as it starts from neutral atoms. Every run is a single point at a structure that r²SCAN relaxed in our DFT code, in a cell that a learned potential had quenched. A defect's structure is a minimum from a search about one site. It needn't be the lowest there, nor its charge the stable one. The cell has one defect for about 100 O, and a uniform background cancels any charge. Its O are matched to the perfect film's by the least movement, which also names any vacant site, and a distance from the defect is from the nearest of that site and its H. r²SCAN and LAK are meta-GGAs, and HSE06 is a screened hybrid. A quadrupole coupling, as NMR sees it, is C_Q = eQV_zz/h, where V_zz is the largest principal value in size of the electric field gradient at the nucleus, with the atoms at rest and no spin. η is that tensor's asymmetry, from 0 to 1, and near 1 the sign of C_Q means little. Q is 2.85783 for ²H, −25.58 for ¹⁷O, 772 for ¹¹⁵In, 107 for ⁷¹Ga and 122 for ⁶⁷Zn, in mb (Pyykkö, Mol. Phys. 116, 1328, 2018), the last good to 8%. The cores are frozen, so their polarisation is left out. The atoms described are any H, any hydroxyl's O, the nearest metal to any H on metal and, where electrons are trapped, the nearby metal or pair of metals whose spheres gain most s electrons in r²SCAN. Beside an H, those must also match the metals that hold the electrons in our DFT code. If that leaves no O or no metal, the most changed one is added, which is that within 4 Å whose 1s level the defect moves most, up or down. In, Ga and Zn count as bonded to O within 2.65, 2.35 and 2.5 Å, and to H within 2.45, 2.2 and 2.25, and H to O within 1.3.", "film's_making": "The film is modelled by 8 cubic, periodic and stoichiometric cells of 168 atoms, with no surface and no hydrogen of their own. A learned potential cooled each from a melt, at 10 K/ps from 1,900 to 700 K, at no pressure. r²SCAN relaxed the cells to zero pressure, though a cube keeps a shear stress of about 1 GPa, and aged them: it put a vacancy (neutral, and +2) or a proton at each O, or a hydride beside each metal atom, relaxed, undid that and relaxed again, and kept any form that was over 0.04 eV lower with no O–O or metal–metal bond. A wider search can still find lower ones. A sputtered or ALD film isn't made so, and its structure may differ.", "known_errors": "Against PySCF's r²SCAN with all electrons in 11 small molecules, the gradients at In, Ga and Zn were on average 10 to 12% too small with the usual potentials, and 2 to 4% with semicore ones, which free the next s and p shells. With either they were about 4% too small at O, and 3% too large at H. In four cells of amorphous InGaZnO₄, semicore potentials raised In's by 10%, Ga's by 9% and Zn's by 4%. No value here is corrected for that. In five defects' cells with the usual potentials, a cutoff of 600 eV or four k-points moved an element's in r²SCAN by under 1% on average. No larger cell was tried, and no second code has repeated a film.", "lab_check": "Against seven measured couplings of Zn, Ga and O in crystalline oxides and hydroxides, r²SCAN's median miss was 20%, which misses our bar of 15%, LAK's 20% and HSE06's 18%. r²SCAN's were 20 to 26% too small at three Ga, 43% at the one Zn, and up to 17% too large at three O. With semicore potentials, which we tried afterwards, its median miss was 18%. We found none at In or H, or in a film.", "series": "Quadrupole couplings: oxygen vacancies in amorphous In–Ga–Zn oxide (In:Ga:Zn = 1:3:2)", "cell": {"name": "cell 7, site 80", "atoms_with_no_defect": "In12 Ga36 Zn24 O96", "side_Å": 12.93, "film's_density_g/cm³": 5.48}, "charge": "+2", "metals_about_the_vacant_site_in_the_perfect_film": "In2Ga", "atoms_within_4_Å_of_the_defect_or_described_below,_by_their_numbers_in_this_cell,_xyz_in_Å": "the vacant site: 0.00 0.00 0.00; In 8: 0.23 -1.86 -1.12; O 136: -1.80 -1.07 1.66; O 104: 0.74 -2.46 0.89; Ga 16: -0.16 -1.58 2.28; O 123: -0.35 -0.48 -2.77; In 6: -0.36 2.89 -0.61; O 142: 1.29 2.11 -1.67; O 78: 2.14 -1.21 -1.85; O 85: -1.59 2.40 1.09; Zn 59: 1.33 0.58 -2.85; O 99: -1.71 1.94 -1.93; O 114: 0.75 -0.32 3.16; Ga 35: -2.04 0.31 -2.62; O 132: 3.11 0.99 0.79; O 105: 1.13 3.18 1.03; Zn 60: 3.47 -0.19 -0.81; O 98: -1.34 -3.15 -1.24; O 152: -3.08 -0.89 -1.74; Zn 54: -0.19 2.65 2.55; In 9: -2.87 0.55 2.70", "nuclei": [{"nucleus": "¹⁷O of atom 104", "is": "the most changed O within 4 Å", "neighbours_(and_how_many_O_each_metal_has)": "Ga at 1.87 Å (4 O), Ga at 1.88 Å (4 O), In at 2.16 Å (5 O)", "from_the_defect_Å": 2.72, "in_the_perfect_film": "Ga at 1.83 Å (4 O), Ga at 1.90 Å (4 O), In at 2.26 Å (6 O)", "moved_from_there_Å": 0.06, "in_the_perfect_film_in_r²SCAN": {"C_Q_MHz": 5.59, "η": 0.8}, "C_Q_MHz": {"r²SCAN": 6.62, "LAK": 6.21, "HSE06": 6.85}, "η": {"r²SCAN": 0.17, "LAK": 0.18, "HSE06": 0.17}}, {"nucleus": "¹¹⁵In of atom 8", "is": "the most changed metal within 4 Å", "neighbours": "O at 2.03, 2.14, 2.16, 2.23 and 2.24 Å; nearest metal Ga at 2.95 Å", "from_the_defect_Å": 2.18, "in_the_perfect_film": "O at 2.05, 2.07, 2.15, 2.26, 2.32 and 2.39 Å; nearest metal Ga at 2.98 Å", "moved_from_there_Å": 0.21, "in_the_perfect_film_in_r²SCAN": {"C_Q_MHz": 246, "η": 0.84}, "C_Q_MHz": {"r²SCAN": 379, "LAK": 371, "HSE06": 398}, "η": {"r²SCAN": 0.71, "LAK": 0.72, "HSE06": 0.72}}], "other_atoms_within_4_Å": {"columns": "the atom (and its neighbours), its distance from the defect in Å, C_Q in MHz in the perfect film in r²SCAN, the same here in r²SCAN, LAK and HSE06, and η here in r²SCAN", "rows": ["O 136 (In2Ga) 2.67 4.71 -2.57 -2.35 -2.71 0.96", "Ga 16 (4 O) 2.78 17.1 26.1 26.1 27.0 0.88", "O 123 (InGaZn2) 2.83 -2.19 1.56 1.56 1.60 0.27", "In 6 (6 O, was 5 O) 2.98 -223 333 328 348 0.34", "O 142 (InGaZn) 2.98 5.12 5.56 5.15 5.78 0.09", "O 78 (InGaZn2) 3.08 -3.08 3.55 3.37 3.66 0.75", "O 85 (InGaZn) 3.08 3.90 3.20 3.05 3.28 0.86", "Zn 59 (4 O) 3.20 29.6 30.4 31.1 31.0 0.59", "O 99 (InGa2) 3.23 5.65 5.38 4.97 5.62 0.21", "O 114 (Ga2) 3.26 5.93 -5.19 -4.89 -5.40 0.79", "Ga 35 (4 O) 3.34 11.2 14.5 14.4 14.9 0.79", "O 132 (Ga2Zn) 3.35 5.43 5.17 4.77 5.37 0.33", "O 105 (In2GaZn) 3.53 -2.77 -3.27 -3.08 -3.43 0.85", "Zn 60 (4 O) 3.56 24.3 22.5 22.8 22.7 0.43", "O 98 (InGaZn) 3.64 3.55 4.42 4.10 4.62 0.59", "O 152 (Ga2Zn) 3.65 5.78 5.48 5.16 5.64 0.60", "Zn 54 (4 O) 3.68 21.5 26.4 26.9 26.8 0.69", "In 9 (5 O) 3.98 211 256 253 268 0.69"]}, "run_times": ["r²SCAN ground state, with core levels and field gradients, in VASP, 2 runs (167 to 168 atoms): 747 to 778 s each on 16 vCPUs (AMD EPYC, Intel Xeon).", "LAK ground state, with core levels and field gradients, in VASP (167 atoms): 828 s on 16 vCPUs (AMD EPYC).", "HSE06 ground state, with core levels and field gradients, in VASP (167 atoms): 3,444 s on 16 vCPUs (AMD EPYC)."]}